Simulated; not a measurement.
{"formula": "KNa4CuO2S", "space_group": "P4/mmm", "property": "effective masses", "method": {"name": "r²SCAN without spin–orbit coupling or phonons, as the bare bands' conductivity masses, averaged over each edge's carriers at 300 K", "program": "The DFT code and BoltzTraP2 26.3.1", "known_error": "We have no test on bands as narrow as its holes', whose masses depend strongly on the functional, and whose real carriers often hop as small polarons, while in our tests the electrons' masses of 12 semiconductors were 8% off HSE06's."}, "notes": ["A carrier's mass is the harmonic mean over directions.", "The distance to the next band is the least at one k-point, among the states within 0.1 eV of the edge.", "The remaining notes are on the crystal's structure and ground state.", "r²SCAN binds monovalent Cu in oxides too weakly against divalent Cu and the metal, by about 0.1 eV for each Cu atom in our test against measurement. So it makes Cu₂O unstable against CuO and Cu, though the real one is stable.", "r²SCAN puts Cu's and Ag's filled d levels too high, so such a compound's gap is typically 0.6 to 1.1 eV too narrow, and can close."], "structure": {"cell": {"a": 4.547, "c": 8.668}, "sites": [["K", "1a", 0, 0, 0], ["Na", "4i", 0, 0.5, 0.2484], ["Cu", "1b", 0, 0, 0.5], ["O", "2g", 0, 0, 0.2945], ["S", "1c", 0.5, 0.5, 0]], "relaxed_in": "r²SCAN", "starting_structure": "a calculated one from the Open Quantum Materials Database"}, "values": {"electron_mass_mₑ": 0.81, "electron_masses_by_direction_mₑ": {"in the ab plane": 1.2, "along c": 0.51}, "electron_density_of_states_mass_mₑ": 0.83, "effective_density_of_conduction_states_at_300_K_per_cm3": 1.9e+19, "conduction_bottom_at": "Γ", "distance_to_the_next_conduction_band_eV": 2.0, "hole_mass_mₑ": 11, "hole_masses_by_direction_mₑ": {"in the ab plane": 16, "along c": 6.8}, "hole_density_of_states_mass_mₑ": 13, "effective_density_of_valence_states_at_300_K_per_cm3": 1.2e+21, "valence_top_at": "Z", "distance_to_the_next_valence_band_eV": 0.0}, "ground_state": {"method": "r²SCAN", "program": "dft", "energy_above_hull_meV_per_atom": 24, "magnetic_order": "none"}, "notes_on_the_results": {"notes": ["Two bands meet at the valence top, to within 5 meV."]}, "run_times": {"this_property": ["r²SCAN single point with band energies, 2 runs (9 atoms, 75 k-points): 11 s (bands at 40 k-points) and 18 s (bands at 85 k-points) on 4 vCPUs (Intel Xeon).", "r²SCAN single point with band energies, 3 runs (9 atoms, 75 k-points): from 7 s (bands at 183 k-points) to 32 s (bands at 320 k-points) on 16 vCPUs (Intel Xeon), summing to 54 s.", "BoltzTraP2, band interpolation and Boltzmann transport (9 atoms, 3 bands, 268 irreducible k-points): 3 s on 4 vCPUs (AMD EPYC).", "Together these used 17 vCPU-minutes."]}}